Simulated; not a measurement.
{"formula": "Na3UI2Br6", "space_group": "C2/m", "property": "refractive index and optical absorption", "method": {"name": "r²SCAN+U by independent particles, moved to HSE06's gap, without excitons, local fields, phonons or spin–orbit coupling", "program": "dft", "known_error": "We have no test on magnets, and in our tests on 54 other crystals with direct gaps over 1.2 eV, it missed the refractive index measured below the gap by 3% on average."}, "notes": ["Spin–orbit coupling, which is left out, splits a partly filled f shell, and may change the gap and this spectrum markedly.", "The onsets share the error of HSE06's gap. We have no test on such magnets, and in our tests on four magnetic dioxides of actinides HSE06 missed the measured gap by 0.3 eV on average.", "Coordinates of k are in the reciprocal axes of the conventional cell.", "The remaining notes are on the crystal's structure and ground state.", "The ground state's moments on uranium are the spins alone, without the orbital moments that spin–orbit coupling brings. The real moments on uranium, and their order, may be quite different, or they may vanish.", "In our tests on UO₂, CeO₂ and CeF₃, the gap in r²SCAN+U was about 1 to 3 eV too narrow (against the measured gaps in Chen and Kaltsoyannis, J. Phys. Chem. C 126, 11426, 2022; Lukens et al., Chemical Science, 2023; and Itoh et al., Journal of Luminescence, 2009).", "With spin–orbit coupling a gap in r²SCAN+U is usually too narrow, so it needn't be nearer the real one than the gap without.", "r²SCAN+U can choose the wrong magnetic order, or give one to a crystal that really has none."], "caution": "The crystal's structure or ground state is in some doubt; see the notes after the results.", "structure": {"cell": {"a": 15.39, "b": 8.681, "c": 6.399, "beta": 90.92}, "sites": [["Na", "2a", 0, 0, 0], ["Na", "4f", 0.25, 0.25, 0.5], ["U", "2d", 0, 0.5, 0.5], ["I", "4i", 0.177, 0, 0.2119], ["Br", "4i", 0.3573, 0, 0.7417], ["Br", "8j", 0.0746, 0.2785, 0.7406]], "relaxed_in": "r²SCAN+U (U = 1 eV on uranium)", "starting_structure": "a calculated one from the Alexandria database"}, "values": {"refractive_index_at_long_wavelengths": 2.02, "electronic_permittivity": 4.1, "refractive_index_at_589_nm": 1.92, "refractive_index_at_589_nm_by_polarisation": {"at 44° from c": 1.5, "along b": 1.86, "at 45° from a": 2.32}, "birefringence_at_long_wavelengths": 0.12, "birefringence_at_589_nm": 0.825, "abbe_number": null, "onset_of_direct_absorption_at_1_per_μm_eV": 1.61, "onset_above_band_gap_eV": 0.04, "onset_of_direct_absorption_at_10_per_μm_eV": 1.62, "direct_absorption_at_589_nm_per_μm": 4.4, "efficiency_of_an_ideal_solar_cell_0.5_μm_thick_by_direct_absorption_percent": 28.8}, "ground_state": {"method": "r²SCAN+U", "program": "dft", "energy_above_hull_meV_per_atom": 79, "magnetic_order": "ferromagnetic", "kind_of_order_is_decided_in_this_method": false}, "notes_on_the_results": {"notes": ["Every transition is moved up by 0.78 eV, which makes the least direct gap 1.61 eV, as in HSE06. The band gap in HSE06 is 1.56 eV, and without a phonon or the flip of a spin nothing is absorbed between the two.", "The transition across r²SCAN+U's least direct gap, at the zone-boundary point k = (0, 0, 0.5), is weak: its Kane energy 2|p|²/m is 0.11 eV, as a mean over polarisations. That is summed over the 2 transitions within about 0.03 eV of the lowest. No transition at that point up to 3.0 eV higher has a mean Kane energy of 1 eV. But absorption is strong just above that gap, so the transition across the least direct gap doesn't describe the edge.", "The polarisations' onsets lie close together: their spread, from where one reaches 1 per μm to where all do, is 0.03 eV.", "Up to 9 eV, the mean ε₂, smoothed by 0.1 eV, has 6 peaks, of which the lowest in energy and the most prominent are 3.5 at 1.7 eV, 1.3 at 3.7 eV, 3.1 at 5.2 eV and 3.3 at 7.0 eV.", "Light of 589 nm lies above the direct gap, so the index there is the real part of a complex one, which we haven't tested and which can change fast with the wavelength. The mean index doesn't rise from 656 nm to 486, where it is 2.03 and 1.76, so it has no Abbe number.", "Sunlight (AM1.5G) offers 26.9 mA/cm² above the band gap of 1.56 eV, of which a film 500 nm thick on a mirror, with no reflection at its front, absorbs 24.8. With only the radiative loss of a perfect absorber with that gap, a film's efficiency would be 28.8%.", "In a magnet one shift for all transitions is crude, and those within an ion's own shell, which colour many such crystals, are missing. With uranium, spin–orbit coupling could lower the edge by anything from almost nothing to about 1.2 eV, and no value from this spectrum is corrected for that. If p, d or f levels of uranium and I form a band edge, spin–orbit coupling mixes them, which can brighten a weak or forbidden transition, though not one that parity forbids. r²SCAN+U misplaces the f levels of uranium, so the transitions from or to them are unreliable.", "The remaining notes are on the crystal's structure and ground state.", "The magnetic order is undecided, since the lowest states are too close to rank with confidence."]}, "run_times": {"this_property": ["HSE06 single point with band energies (12 atoms, 30 k-points, bands at 6 k-points, spin-polarised): 16 min on 16 vCPUs (Intel Xeon).", "HSE06 single point with band energies (12 atoms, 30 k-points, bands at 6 k-points, spin-polarised): 8.0 min on 32 vCPUs (Intel Xeon).", "PBEsol+U single point, 3 runs (12 atoms, 9 k-points, spin-polarised): 15 to 75 s each on 4 vCPUs (Intel Xeon), summing to 2.2 min.", "PBEsol+U search for the lowest filling of the orbitals (12 atoms, 9 k-points, spin-polarised, light settings): 95 s on 4 vCPUs (Intel Xeon).", "r²SCAN+U single point with independent-particle optics, 2 runs (12 atoms, 96 k-points, spin-polarised): 61 s (1 k-point for the optics, 33 empty bands) and 7.7 min (85 empty bands, k·p interpolation between the k-points) on 16 vCPUs (Intel Xeon).", "Together these used 11 vCPU-hours."]}}